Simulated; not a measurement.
{"formula": "Y2CoGe3", "space_group": "Cm", "property": "Bader charges", "method": {"name": "r²SCAN, with Bader's analysis of the density", "program": "our DFT code", "known_error": "In our tests on over 100 crystals, our DFT code's and VASP's mean charges of an element differed by 0.01 e in the median, and by about 0.3 e at most, in perchlorates, where our DFT code's match a calculation with all the electrons."}, "notes": ["Sites are numbered by element in the order of the structure's list, and are given only where an element's atoms differ by 0.05 e or more.", "A Bader charge is not an oxidation state: in a salt it's usually smaller, and in an alloy it also counts how the atoms share the space.", "Our own script averages the atoms' charges, and gives any maximum of the density on a bond between two like atoms of a non-metal or metalloid to those atoms.", "Electrons between the atoms, as in an electride, count as an atom's unless the density has a maximum there.", "The remaining notes are on the crystal's structure and ground state.", "r²SCAN puts the magnetic metals Cr, Fe and Co too low in energy beside many of their compounds, so one that has been made can seem unstable, most of all where that element is among its competing phases."], "structure": {"cell": {"a": 10.499, "b": 4.152, "c": 6.96, "beta": 130.83}, "sites": [["Y", "2a", 0, 0, 0], ["Y", "2a", 0.1125, 0, 0.5861], ["Co", "2a", 0.3804, 0, 0.542], ["Ge", "2a", 0.3646, 0, 0.1815], ["Ge", "2a", 0.6591, 0, 0.9161], ["Ge", "2a", 0.7565, 0, 0.4312]], "relaxed_in": "r²SCAN", "starting_structure": "a calculated one from the Alexandria database"}, "values": {"mean_charges_e": {"Y": 1.59, "Co": -0.67, "Ge": -0.84}, "charges_of_unlike_sites_e": {"Ge1": -0.83, "Ge2": -0.9, "Ge3": -0.79}, "mean_basin_volumes_Å3": {"Y": 15.9, "Co": 16.1, "Ge": 22.3}}, "ground_state": {"method": "r²SCAN", "program": "our DFT code", "energy_above_hull_meV_per_atom": 120, "magnetic_order": "none"}, "run_times": {"this_property": ["Our DFT code, r²SCAN single point with Bader charges (6 atoms, 756 k-points): 70 s on 4 vCPUs (Intel Xeon)."]}}